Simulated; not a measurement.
{"material": "Ag(111) on SrVO₃(110) (cubic perovskite structure)", "family": "metal films on metallic oxides", "design": {"metal": "Ag(111)", "substrate": "SrVO3(110)"}, "interface": "Ag(111) on SrVO₃(110) (cubic perovskite structure)", "metal_structure": "fcc", "model": "A clean film on a clean face, at 0 K. It is strained to a common cell with at least six of its atoms to a layer, and never to a smaller one or a multiple of that, even where the two lattices match, so it usually meets the face at many different sites. The work of adhesion is the work to part them, or twice the metal's surface energy if that is less. The contact angle follows from it by the Young–Dupré equation.", "method": "r²SCAN+rVV10 with PAW at 450 eV, in the DFT code. The learned potential PET-MAD searched for the face's reconstruction and the film's placing, and DFT relaxed the lowest that it found, with the ceramic's lower half held and the film's outer layers rigid. There is no dipole correction. Each material's crystal and surface energy, and an insulator's band edges, were calculated once beforehand, and aren't among this design's timed runs.", "check_against_measurements": {"summary": "No measurement of wetting was found for these crystals, so the values are unchecked. On insulating oxides and halides, the same method's changes were 0.73 J/m² off, against 0.84 for predicting none.", "properties": {}}, "warnings": ["This face is polar, so half of its outermost plane was moved to the slab's other side. A real one may be compensated otherwise."], "caution": "Some of these results are doubtful; see the notes after them.", "work_of_adhesion_J_per_m2": 0.75, "work_to_part_J_per_m2": 0.75, "work_to_part_before_sides_relax_J_per_m2": 0.8, "work_to_part_by_PET_MAD_J_per_m2": 0.42, "given_back_as_sides_relax_J_per_m2": {"film": 0.01, "ceramic": 0.03}, "contact_angle_degrees": 113, "metal_surface_energy_J_per_m2": 1.24, "ceramic_surface_energy_mean_of_both_faces_J_per_m2": 1.66, "first_layer_above_highest_ceramic_atom_angstrom": 2.11, "first_layer_to_nearest_ceramic_atom": {"Ag–O": {"least_angstrom": 2.3, "mean_angstrom": 2.83, "film_atoms": 11, "film_atoms_near_the_least": 4, "near_means_within_angstrom": 0.35}, "Ag–V": {"least_angstrom": 3.34, "mean_angstrom": 3.82, "film_atoms": 11, "film_atoms_near_the_least": 5, "near_means_within_angstrom": 0.35}, "Ag–Sr": {"least_angstrom": 3.38, "mean_angstrom": 3.8, "film_atoms": 11, "film_atoms_near_the_least": 6, "near_means_within_angstrom": 0.35}}, "in_the_top_angstrom_of_a_cell_of_the_bare_face": "1 O", "area_angstrom2": 82.5, "film_principal_strains": [0.0542, -0.0114], "angle_as_laid_between_film_shortest_in_plane_bond_and_face_shortest_repeat_degrees": 19.5, "k_mesh": [3, 3, 1], "crystals": ["SrVO₃ is indexed in Pm-3m, with a = 3.818 Å, as DFT relaxed it. It started from the Crystallography Open Database's entry 1512117, which PET-MAD relaxed first."], "structure_relaxed_by_PET_MAD": {"cell_angstrom": [[0.0, 7.636, 0.0], [-10.798, 0.0, 0.0], [0.0, 0.0, 30.598]], "elements": ["O", "O", "O", "O", "V", "V", "V", "V", "O", "O", "O", "O", "Sr", "Sr", "Sr", "Sr", "O", "O", "O", "O", "O", "O", "O", "O", "V", "V", "V", "V", "O", "O", "O", "O", "Sr", "Sr", "Sr", "Sr", "O", "O", "O", "O", "O", "O", "O", "O", "V", "V", "V", "V", "O", "O", "O", "O", "Sr", "Sr", "Sr", "Sr", "O", "O", "O", "O", "O", "O", "O", "O", "V", "V", "V", "V", "O", "O", "O", "O", "Sr", "Sr", "Sr", "Sr", "O", "O", "O", "O", "Ag", "Ag", "Ag", "Ag", "Ag", "Ag", "Ag", "Ag", "Ag", "Ag", "Ag", "Ag", "Ag", "Ag", "Ag", "Ag", "Ag", "Ag", "Ag", "Ag", "Ag", "Ag", "Ag", "Ag", "Ag", "Ag", "Ag", "Ag", "Ag", "Ag", "Ag", "Ag", "Ag", "Ag", "Ag", "Ag", "Ag", "Ag", "Ag", "Ag", "Ag", "Ag", "Ag", "Ag"], "positions_angstrom": [[-1.288, 1.91, 5.5], [-6.688, 1.91, 5.5], [-1.288, 5.728, 5.5], [-6.688, 5.728, 5.5], [-2.525, 1.918, 6.653], [-7.924, 1.918, 6.653], [-2.525, 5.735, 6.653], [-7.924, 5.735, 6.653], [-2.823, 7.634, 6.605], [-8.222, 7.634, 6.605], [-2.823, 3.816, 6.605], [-8.222, 3.816, 6.605], [-0.014, 0.004, 6.672], [-5.414, 0.004, 6.672], [-0.014, 3.822, 6.672], [-5.414, 3.822, 6.672], [-1.47, 1.909, 8.088], [-6.87, 1.909, 8.088], [-1.47, 5.727, 8.088], [-6.87, 5.727, 8.088], [-4.181, 1.909, 7.831], [-9.58, 1.909, 7.831], [-4.181, 5.727, 7.831], [-9.58, 5.727, 7.831], [-0.019, 1.908, 9.356], [-5.418, 1.908, 9.356], [-0.019, 5.726, 9.356], [-5.418, 5.726, 9.356], [-0.011, 0.0, 9.327], [-5.41, 0.0, 9.327], [-0.011, 3.818, 9.327], [-5.41, 3.818, 9.327], [-2.765, 0.0, 9.336], [-8.165, 0.0, 9.336], [-2.765, 3.818, 9.336], [-8.165, 3.818, 9.336], [-4.049, 1.909, 10.686], [-9.449, 1.909, 10.686], [-4.049, 5.727, 10.686], [-9.449, 5.727, 10.686], [-1.35, 1.909, 10.686], [-6.749, 1.909, 10.686], [-1.35, 5.727, 10.686], [-6.749, 5.727, 10.686], [-2.717, 1.908, 12.036], [-8.117, 1.909, 12.036], [-2.714, 5.726, 12.035], [-8.117, 5.727, 12.033], [-2.7, 7.634, 12.059], [-8.103, 7.636, 12.058], [-2.701, 3.817, 12.06], [-8.101, 3.817, 12.057], [-0.054, 7.638, 12.038], [-5.454, 7.634, 12.036], [-0.054, 3.814, 12.036], [-5.453, 3.819, 12.035], [-1.45, 1.906, 13.553], [-6.85, 1.908, 13.544], [-1.448, 5.722, 13.55], [-6.857, 5.727, 13.547], [-4.137, 1.908, 13.311], [-9.533, 1.911, 13.324], [-4.134, 5.727, 13.318], [-9.544, 5.722, 13.299], [-10.653, 1.908, 14.728], [-5.259, 1.913, 14.709], [-10.648, 5.729, 14.709], [-5.255, 5.733, 14.716], [-0.063, 7.628, 14.744], [-5.478, 7.634, 14.747], [-0.07, 3.815, 14.758], [-5.471, 3.822, 14.745], [-2.691, -0.004, 14.773], [-8.097, 0.003, 14.773], [-2.692, 3.817, 14.771], [-8.094, 3.817, 14.763], [-4.009, 1.907, 15.923], [-9.417, 1.892, 15.961], [-4.026, 5.738, 15.95], [-9.389, 5.718, 15.909], [-6.771, 7.482, 18.1], [-5.893, 12.353, 18.048], [-4.856, 9.594, 18.075], [-9.783, 8.221, 18.073], [-8.748, 5.41, 18.087], [-7.727, 10.217, 18.061], [-12.665, 8.876, 18.06], [-11.774, 6.145, 18.021], [-10.811, 11.018, 18.039], [-14.662, 6.767, 18.104], [-13.631, 11.642, 18.194], [-6.49, 9.189, 20.416], [-5.509, 6.397, 20.422], [-4.556, 11.272, 20.411], [-9.451, 9.903, 20.385], [-8.479, 7.124, 20.394], [-7.508, 11.977, 20.392], [-12.371, 10.558, 20.447], [-11.394, 7.794, 20.402], [-10.43, 12.665, 20.381], [-14.362, 8.495, 20.383], [-13.368, 5.734, 20.444], [-6.191, 10.889, 22.745], [-5.209, 8.113, 22.745], [-4.228, 5.336, 22.745], [-9.136, 11.583, 22.745], [-8.154, 8.807, 22.745], [-7.173, 6.03, 22.745], [-12.081, 12.278, 22.745], [-11.099, 9.501, 22.745], [-10.118, 6.724, 22.745], [-14.044, 10.195, 22.745], [-13.063, 7.418, 22.745], [-6.845, 7.65, 25.098], [-5.864, 12.509, 25.098], [-4.882, 9.732, 25.098], [-9.79, 8.344, 25.098], [-8.809, 5.568, 25.098], [-7.827, 10.426, 25.098], [-12.735, 9.038, 25.098], [-11.754, 6.262, 25.098], [-10.772, 11.121, 25.098], [-14.699, 6.956, 25.098], [-13.717, 11.815, 25.098]]}, "structure_relaxed_by_DFT": {"cell_angstrom": [[0.0, 7.636, 0.0], [-10.798, 0.0, 0.0], [0.0, 0.0, 30.598]], "elements": ["O", "O", "O", "O", "V", "V", "V", "V", "O", "O", "O", "O", "Sr", "Sr", "Sr", "Sr", "O", "O", "O", "O", "O", "O", "O", "O", "V", "V", "V", "V", "O", "O", "O", "O", "Sr", "Sr", "Sr", "Sr", "O", "O", "O", "O", "O", "O", "O", "O", "V", "V", "V", "V", "O", "O", "O", "O", "Sr", "Sr", "Sr", "Sr", "O", "O", "O", "O", "O", "O", "O", "O", "V", "V", "V", "V", "O", "O", "O", "O", "Sr", "Sr", "Sr", "Sr", "O", "O", "O", "O", "Ag", "Ag", "Ag", "Ag", "Ag", "Ag", "Ag", "Ag", "Ag", "Ag", "Ag", "Ag", "Ag", "Ag", "Ag", "Ag", "Ag", "Ag", "Ag", "Ag", "Ag", "Ag", "Ag", "Ag", "Ag", "Ag", "Ag", "Ag", "Ag", "Ag", "Ag", "Ag", "Ag", "Ag", "Ag", "Ag", "Ag", "Ag", "Ag", "Ag", "Ag", "Ag", "Ag", "Ag"], "positions_angstrom": [[-1.288, 1.91, 5.5], [-6.688, 1.91, 5.5], [-1.288, 5.728, 5.5], [-6.688, 5.728, 5.5], [-2.525, 1.918, 6.653], [-7.924, 1.918, 6.653], [-2.525, 5.735, 6.653], [-7.924, 5.735, 6.653], [-2.823, 7.634, 6.605], [-8.222, 7.634, 6.605], [-2.823, 3.816, 6.605], [-8.222, 3.816, 6.605], [-0.014, 0.004, 6.672], [-5.414, 0.004, 6.672], [-0.014, 3.822, 6.672], [-5.414, 3.822, 6.672], [-1.47, 1.909, 8.088], [-6.87, 1.909, 8.088], [-1.47, 5.727, 8.088], [-6.87, 5.727, 8.088], [-4.181, 1.909, 7.831], [-9.58, 1.909, 7.831], [-4.181, 5.727, 7.831], [-9.58, 5.727, 7.831], [-0.019, 1.908, 9.356], [-5.418, 1.908, 9.356], [-0.019, 5.726, 9.356], [-5.418, 5.726, 9.356], [-0.011, 0.0, 9.327], [-5.41, 0.0, 9.327], [-0.011, 3.818, 9.327], [-5.41, 3.818, 9.327], [-2.765, 0.0, 9.336], [-8.165, 0.0, 9.336], [-2.765, 3.818, 9.336], [-8.165, 3.818, 9.336], [-4.049, 1.909, 10.686], [-9.449, 1.909, 10.686], [-4.049, 5.727, 10.686], [-9.449, 5.727, 10.686], [-1.35, 1.909, 10.686], [-6.749, 1.909, 10.686], [-1.35, 5.727, 10.686], [-6.749, 5.727, 10.686], [-2.715, 1.908, 12.029], [-8.115, 1.91, 12.029], [-2.713, 5.725, 12.029], [-8.119, 5.726, 12.026], [-2.702, 7.635, 12.052], [-8.105, 7.635, 12.051], [-2.704, 3.817, 12.05], [-8.104, 3.818, 12.048], [-0.051, 7.638, 12.039], [-5.451, 7.636, 12.035], [-0.053, 3.814, 12.04], [-5.451, 3.82, 12.036], [-1.464, 1.911, 13.544], [-6.864, 1.91, 13.532], [-1.466, 5.72, 13.539], [-6.871, 5.724, 13.544], [-4.16, 1.908, 13.289], [-9.554, 1.912, 13.307], [-4.16, 5.726, 13.298], [-9.569, 5.723, 13.28], [-10.654, 1.905, 14.727], [-5.254, 1.918, 14.706], [-10.65, 5.726, 14.712], [-5.258, 5.738, 14.712], [-0.074, 7.632, 14.738], [-5.484, 7.636, 14.738], [-0.072, 3.816, 14.759], [-5.474, 3.814, 14.74], [-2.69, -0.004, 14.754], [-8.094, 0.005, 14.749], [-2.692, 3.82, 14.756], [-8.095, 3.814, 14.75], [-3.987, 1.902, 15.888], [-9.408, 1.892, 15.937], [-4.02, 5.735, 15.919], [-9.368, 5.729, 15.871], [-6.801, 7.472, 18.061], [-5.893, 12.344, 18.001], [-4.894, 9.58, 18.026], [-9.799, 8.197, 18.03], [-8.75, 5.38, 18.059], [-7.752, 10.22, 18.048], [-12.68, 8.86, 18.04], [-11.767, 6.114, 17.998], [-10.813, 10.99, 17.996], [-14.668, 6.761, 18.068], [-13.638, 11.62, 18.132], [-6.49, 9.17, 20.353], [-5.517, 6.386, 20.353], [-4.554, 11.268, 20.337], [-9.463, 9.894, 20.329], [-8.497, 7.123, 20.334], [-7.507, 11.962, 20.342], [-12.382, 10.547, 20.373], [-11.398, 7.776, 20.343], [-10.433, 12.645, 20.33], [-14.374, 8.486, 20.327], [-13.383, 5.721, 20.369], [-6.184, 10.902, 22.636], [-5.202, 8.126, 22.636], [-4.221, 5.349, 22.636], [-9.129, 11.596, 22.636], [-8.148, 8.82, 22.636], [-7.166, 6.043, 22.636], [-12.074, 12.291, 22.636], [-11.092, 9.514, 22.636], [-10.111, 6.737, 22.636], [-14.038, 10.208, 22.636], [-13.056, 7.432, 22.636], [-6.838, 7.663, 24.989], [-5.857, 12.522, 24.989], [-4.875, 9.745, 24.989], [-9.784, 8.357, 24.989], [-8.802, 5.58, 24.989], [-7.82, 10.44, 24.989], [-12.729, 9.051, 24.989], [-11.747, 6.275, 24.989], [-10.765, 11.134, 24.989], [-14.692, 6.969, 24.989], [-13.71, 11.828, 24.989]]}, "notes_on_the_results": {"known_limit": "There is no Hubbard U, and no spin unless the metal is a magnet, so the oxide's metal ions at the cut face may be poorly described. "}, "run_times": ["search of a film's placings with PET-MAD (124 atoms): 51 s on 16 vCPUs (AMD EPYC).", "r²SCAN+rVV10 relaxation of a slab, 5 runs (44 to 124 atoms): 56 to 345 s each on 16 vCPUs (AMD EPYC, Intel Xeon)."]}